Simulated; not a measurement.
{"material": "VSi₂ on AlGaAs₂(001)", "family": "semiconductors under one contact", "design": {"semiconductor": "AlGaAs2", "face": "(001)", "contact": "VSi2"}, "name": "VSi₂ on AlGaAs₂(001)", "semiconductor": "AlGaAs2", "semiconductor_face": "(001)", "contact": "VSi2", "contact_structure": "CrSi₂ type", "contact_space_group": "P6_222", "spin": "none, so any magnetic order is left out", "terminating_element": null, "segregated_element": null, "method": "Periodic cells of alternating semiconductor and contact, each with two interfaces and its own orientation of the contact, which takes the strain. The learned potential PET-MAD chose each cell's endings and arrangement. Our DFT code then relaxed all but the semiconductor's middle in r²SCAN (with that build's own PAW datasets, at 480 eV). That build's own runs of the bulk crystals set its energies and levels against tables of the crystals' lattices, energies of formation and HSE06 band edges. Those tables and the comparison with measurements were made beforehand, with older builds of our DFT code. A barrier joins r²SCAN's Fermi level to the bulk's HSE06 band edges through the electrostatic potential in that middle, with spin–orbit coupling in the valence edge. It and the interface energy are means of the cell's two interfaces. The interface energy is against the bulk semiconductor and the strained contact, whose strain energy is the learned potential's, at the chemical potentials given, which are in the middle of any range that is left free, and against the pure element for any added atoms. That with no reservoir has each cell at the potentials that favour it least, of those that the two crystals allow with the difference between the two mixed elements held as given. A relaxation has settled once its forces are under 0.12 eV/Å and the next step promises under 0.03 eV, or once they are under 0.35 eV/Å and two steps have gained under 0.03 eV.", "check_against_measurements": {"summary": "The calculated electron barriers were compared with 84 published values, for cleanly laid metals and a few silicides on 16 semiconductors, and their difference between two semiconductors under one contact was 0.42 eV off (root mean square), or 0.38 eV without two partly finished cases. Diamond, SiC, GaN and ZnO were then set aside, as their barriers had been 0.6 to 1.2 eV off in separate checks of changing the contact, and on the other eleven it was 0.30 eV off, against 0.58 eV for predicting none, with barriers that were 0.16 eV too low on average, and nearly 0.4 eV on ZnS, ZnTe and CdTe. The difference between two contacts on one III–V crystal was worse than predicting none, and so was that between two nitrides or other such compounds on Si or Ge. On Ge, counting a later comparison, six of the seven contacts that were calculated under 0.35 eV measure 0.49 to 0.60. The ordered alloys, InAs, GaSb, AlSb, AlP, BP, BAs, BeTe, CdSe, the polar faces of CdS, compound contacts on any of these but Si and Ge, hole barriers, interface energies and the effect of changing the face are unchecked.", "properties": {"electron barrier": {"bar": "missed, with an error in a change of 0.42 eV, against a bar of 0.40 and 1.50 for predicting no change, once two partly finished cases are counted", "least_change_taken_as_resolved": "0.45 eV"}}, "failed": {"a barrier's change between two contacts on one III–V crystal": "an error in a change of 0.22 eV, against a bar of 0.40 and 0.17 for predicting no change", "a barrier's change between two nitrides or other such compounds on Si or Ge": "an error in a change of 0.36 eV, against a bar of 0.40 and 0.26 for predicting no change"}}, "notes": ["with one cell, the barrier is that of the arrangement found, and another search could give a different one", "arsenic's chemical potential is against its layers as r²SCAN relaxed them, which lie much further apart than in grey arsenic", "every interface is clean and at 0 K; the search lets the outer 3 to 4 Å of each crystal mix, which for a reactive metal can take up most or all of the contact, as that may be only 11 Å thick", "the search is short and can miss the lowest arrangement, and the barriers have no image lowering or band bending", "the k-mesh is shifted to leave out the zone's centre, so states at a band's very edge aren't sampled; a negative barrier means that the Fermi level lies in the band, and its size is rough", "VASP supplied the band edges' small steps from the k-mesh to the true extrema, and the spin–orbit shift", "the two mixed elements' chemical potentials differ as the energies of formation of AlAs and GaAs do, or as nearly as the contact allows", "AlGaAs₂ is an ordered crystal, which stands for the alloy with equal parts", "a parent compound's calculated gap is 0.2 to 0.4 eV too narrow, so this crystal's is probably narrower than the real alloy's"], "caution": "Some of these results are doubtful; see the notes after them.", "electron_barrier_eV": 0.89, "hole_barrier_eV": 0.85, "hse06_band_gap_eV": 1.74, "interface_energy_J_per_m2": 1.69, "interface_energy_with_no_reservoir_J_per_m2": 1.82, "values_are": "means over the cells", "cells_without_a_result": 0, "barrier_standard_error_eV": 0.32, "barrier_standard_error_is": "from the difference between a cell's two interfaces", "chemical_potentials_against_the_elements_eV": {"Al": -0.79, "Ga": -0.45, "As": -0.45, "V": -0.7, "Si": -0.35}, "cells": [{"contact_face": "(0001)", "contact_strains_percent": [6.3, 2.3], "area_angstrom2": 96.7, "formula": "Al24As56Ga30Si80V41", "electron_barrier_eV": 0.89, "hole_barrier_eV": 0.85, "interface_energy_J_per_m2": 1.69, "rough_electron_barriers_at_the_semiconductors_upper_and_lower_faces_from_the_field_in_its_middle_eV": [0.57, 1.21], "k_mesh": [4, 2, 1], "largest_force_eV_per_angstrom": 0.104, "relaxation_settled": true, "thickest_mixed_layer_angstrom": 0.0, "contact_atoms": 121, "contact_atoms_over_3.6_angstrom_from_the_semiconductors": 90, "structure_from_the_learned_potential": {"lattice_angstrom": [[-8.029, -0.0, 0.0], [-4.015, -12.044, 0.0], [-2.001, 1.436, 43.22]], "species": ["V", "V", "Si", "Si", "V", "V", "V", "Si", "Si", "Si", "Si", "Si", "Si", "Si", "Si", "V", "Si", "Si", "Si", "Si", "V", "V", "V", "Si", "Si", "V", "Si", "Si", "Si", "Si", "As", "As", "Ga", "Ga", "Ga", "Ga", "Ga", "Ga", "As", "As", "As", "As", "As", "As", "Al", "Al", "Al", "Al", "Al", "Al", "As", "As", "As", "As", "As", "As", "Ga", "Ga", "Ga", "Ga", "Ga", "Ga", "As", "As", "As", "As", "As", "As", "Al", "Al", "Al", "Al", "Al", "Al", "As", "As", "As", "As", "As", "As", "Ga", "Ga", "Ga", "Ga", "Ga", "Ga", "As", "As", "As", "As", "As", "As", "Al", "Al", "Al", "Al", "Al", "Al", "As", "As", "As", "As", "As", "As", "Ga", "Ga", "Ga", "Ga", "Ga", "Ga", "As", "As", "As", "As", "As", "As", "Al", "Al", "Al", "Al", "Al", "Al", "As", "As", "As", "As", "As", "As", "Ga", "Ga", "Ga", "Ga", "Ga", "Ga", "As", "As", "As", "As", "As", "As", "V", "Si", "Si", "V", "V", "Si", "Si", "Si", "Si", "Si", "Si", "Si", "Si", "V", "V", "V", "V", "Si", "V", "Si", "Si", "Si", "Si", "V", "V", "Si", "Si", "Si", "V", "Si", "Si", "Si", "Si", "Si", "Si", "Si", "Si", "Si", "Si", "Si", "Si", "V", "V", "V", "V", "V", "V", "V", "V", "V", "V", "Si", "Si", "Si", "Si", "Si", "Si", "Si", "Si", "Si", "Si", "Si", "Si", "Si", "Si", "Si", "Si", "Si", "Si", "Si", "Si", "V", "V", "V", "V", "V", "Si", "Si", "Si", "Si", "Si", "Si", "Si", "Si", "Si", "Si", "V", "V", "V", "V", "V"], "cartesian_positions_angstrom": [[-4.024, -3.096, -17.285], [-8.028, -5.527, -17.29], [-6.663, -7.892, -17.293], [-9.404, -7.936, -17.295], [-8.035, -10.293, -17.277], [-4.016, -7.91, -17.275], [-8.024, -0.675, -17.266], [-1.344, -3.099, -17.255], [-5.391, -5.562, -17.257], [-2.646, -5.519, -17.257], [-2.67, -0.666, -17.245], [-6.67, -3.054, -17.246], [-5.38, -0.711, -17.239], [-5.378, -10.3, -17.231], [-10.681, -10.243, -17.23], [-8.033, -7.906, -15.297], [-2.678, -3.483, -15.247], [-5.352, -3.494, -15.236], [-1.344, -0.307, -15.219], [-6.676, -0.274, -15.209], [-4.016, -5.607, -15.218], [-8.033, -3.273, -15.213], [-4.016, -0.507, -15.206], [-5.397, -7.879, -15.163], [-2.634, -7.868, -15.161], [-4.021, -10.199, -15.139], [-9.35, -5.606, -15.123], [-6.719, -10.205, -15.106], [-6.722, -5.61, -15.112], [-9.334, -10.192, -15.1], [-6.05, -1.922, -13.676], [-2.01, -1.917, -13.659], [-4.016, -8.408, -12.93], [-8.026, -8.015, -12.854], [-4.015, -4.704, -12.842], [-8.022, -4.085, -12.821], [-8.027, -11.869, -12.782], [-4.017, -11.259, -12.777], [-10.05, -8.051, -11.41], [-6.007, -8.045, -11.406], [-2.036, -4.122, -11.358], [-5.984, -4.12, -11.352], [-5.987, -11.893, -11.316], [-10.07, -11.896, -11.32], [-2.002, -1.998, -10.026], [-6.024, -1.996, -10.025], [-10.055, -6.083, -9.917], [-6.007, -6.079, -9.913], [-10.037, -9.958, -9.861], [-6.023, -9.954, -9.859], [-4.013, -1.99, -8.588], [-8.028, -2.017, -8.582], [-8.031, -6.061, -8.522], [-4.015, -6.044, -8.487], [-8.03, -10.001, -8.471], [-4.015, -10.003, -8.463], [-8.028, -4.015, -7.128], [-4.012, -3.99, -7.123], [-8.027, -0.019, -7.114], [-4.012, -0.009, -7.109], [-8.028, -8.016, -7.05], [-4.013, -8.019, -7.04], [-10.032, -8.026, -5.636], [-2.004, -4.011, -5.682], [-6.022, -8.025, -5.637], [-6.022, -4.011, -5.683], [-10.035, -12.051, -5.675], [-6.019, -12.05, -5.675], [-10.037, -10.037, -4.256], [-2.007, -6.022, -4.256], [-6.022, -10.037, -4.256], [-6.022, -6.022, -4.256], [-6.022, -2.007, -4.256], [-2.007, -2.007, -4.256], [-8.029, -10.037, -2.844], [-8.029, -6.022, -2.844], [-4.015, -10.037, -2.844], [-4.015, -6.022, -2.844], [-4.015, -2.007, -2.844], [-8.029, -2.007, -2.844], [-8.029, -8.029, -1.422], [-8.029, -4.015, -1.422], [-4.015, -8.029, -1.422], [-4.015, -4.015, -1.422], [-8.029, -12.044, -1.422], [0.0, 0.0, -1.422], [-10.037, -8.029, -0.0], [-2.007, -4.015, -0.0], [-6.022, -8.029, -0.0], [-6.022, -4.015, -0.0], [-10.037, -12.044, -0.0], [-6.022, -12.044, -0.0], [-10.037, -10.037, 1.411], [-2.007, -6.022, 1.411], [-6.022, -10.037, 1.411], [-6.022, -6.022, 1.411], [-6.022, -2.007, 1.411], [-2.007, -2.007, 1.411], [-8.029, -10.037, 2.822], [-8.029, -6.022, 2.822], [-4.015, -10.037, 2.822], [-4.015, -6.022, 2.822], [-4.015, -2.007, 2.822], [-8.029, -2.007, 2.822], [-8.029, -8.029, 4.245], [-8.029, -4.015, 4.245], [-4.015, -8.029, 4.245], [-4.015, -4.015, 4.245], [-8.029, -12.044, 4.245], [0.0, 0.0, 4.245], [-10.032, -8.023, 5.685], [-2.008, -4.021, 5.684], [-6.026, -8.053, 5.68], [-6.022, -4.022, 5.666], [-10.032, -12.027, 5.676], [-6.026, -12.057, 5.683], [-6.054, -2.004, 7.047], [-5.993, -6.036, 7.057], [-1.997, -2.018, 7.09], [-10.032, -10.023, 7.096], [-6.032, -10.059, 7.097], [-2.022, -6.021, 7.099], [-4.053, -2.077, 8.466], [-7.997, -5.967, 8.479], [-4.018, -10.049, 8.488], [-8.02, -2.009, 8.517], [-4.028, -6.043, 8.533], [-8.033, -10.044, 8.566], [-4.081, -0.14, 9.899], [-7.972, -7.911, 9.907], [-4.027, -12.03, 9.911], [-4.012, -8.078, 9.924], [-4.032, -4.04, 9.964], [-8.009, -3.996, 9.966], [-6.094, -11.878, 11.274], [-9.968, -8.248, 11.281], [-2.007, -4.018, 11.306], [-6.063, -0.121, 11.464], [-6.003, -7.967, 11.465], [-6.02, -4.0, 11.553], [-8.026, -10.066, 11.55], [-11.451, -11.247, 13.488], [-4.597, -8.895, 13.49], [-6.008, -1.745, 13.498], [-6.026, -6.373, 13.51], [-8.669, -6.436, 13.528], [-3.37, -1.673, 13.527], [-8.706, -11.315, 13.522], [-7.341, -8.835, 13.527], [-0.623, -1.672, 13.552], [-3.379, -6.434, 13.552], [-4.577, -4.049, 13.587], [-7.459, -4.071, 13.591], [-6.024, -11.363, 13.594], [-10.021, -8.794, 13.596], [-2.003, -4.06, 13.628], [-10.044, -11.283, 15.59], [-4.669, -1.688, 15.598], [-6.005, -8.875, 15.591], [-7.355, -1.638, 15.601], [-7.365, -6.427, 15.599], [-4.676, -6.475, 15.603], [-7.382, -11.275, 15.615], [-6.017, -4.055, 15.63], [-2.002, -1.658, 15.632], [-8.666, -8.886, 15.617], [-4.64, -11.311, 15.624], [-3.379, -8.849, 15.624], [-10.033, -6.454, 15.636], [-3.359, -4.042, 15.688], [-8.676, -4.071, 15.688], [-2.67, -2.84, 17.706], [-6.698, -0.441, 17.672], [-6.692, -10.08, 17.669], [-2.681, -7.674, 17.682], [-6.694, -5.266, 17.682], [-5.34, -2.847, 17.685], [-1.324, -0.443, 17.684], [-9.357, -10.084, 17.671], [-5.338, -7.675, 17.671], [-9.367, -5.273, 17.706], [-8.017, -2.842, 17.705], [-4.014, -0.446, 17.681], [-4.01, -10.082, 17.69], [-8.02, -7.673, 17.678], [-4.017, -5.274, 17.704], [-2.002, -4.059, 19.753], [-6.019, -1.646, 19.746], [-6.02, -11.284, 19.746], [-10.033, -8.881, 19.743], [-6.018, -6.473, 19.742], [-7.374, -4.086, 19.753], [-3.367, -1.667, 19.759], [-11.388, -11.313, 19.753], [-7.375, -8.908, 19.743], [-3.361, -6.5, 19.753], [-0.647, -1.615, 19.759], [-8.674, -11.255, 19.749], [-4.663, -8.851, 19.75], [-8.667, -6.451, 19.752], [-4.661, -4.031, 19.754], [-7.373, -1.628, 21.832], [-7.375, -11.26, 21.834], [-3.363, -8.862, 21.827], [-7.372, -6.446, 21.825], [-3.359, -4.034, 21.824], [-8.67, -4.084, 21.83], [-4.663, -1.677, 21.837], [-4.661, -11.309, 21.833], [-8.675, -8.911, 21.824], [-4.662, -6.504, 21.825], [-6.017, -4.06, 21.831], [-2.005, -1.649, 21.837], [-10.032, -11.286, 21.836], [-6.02, -8.883, 21.831], [-10.031, -6.474, 21.823], [-2.678, -2.862, 23.895], [-6.696, -0.443, 23.895], [-6.698, -10.068, 23.912], [-2.674, -7.676, 23.878], [-6.686, -5.269, 23.889], [-5.343, -2.874, 23.901], [-1.328, -0.446, 23.897], [-9.355, -10.077, 23.901], [-5.343, -7.683, 23.894], [-9.362, -5.273, 23.878], [-8.026, -2.861, 23.898], [-4.012, -0.446, 23.905], [-4.012, -10.08, 23.906], [-8.022, -7.683, 23.883], [-4.011, -5.268, 23.876]]}, "structure_relaxed_in_r2scan": {"lattice_angstrom": [[-8.029, 0.0, 0.0], [-4.015, -12.044, 0.0], [-2.001, 1.446, 43.279]], "species": ["V", "V", "Si", "Si", "V", "V", "V", "Si", "Si", "Si", "Si", "Si", "Si", "Si", "Si", "V", "Si", "Si", "Si", "Si", "V", "V", "V", "Si", "Si", "V", "Si", "Si", "Si", "Si", "As", "As", "Ga", "Ga", "Ga", "Ga", "Ga", "Ga", "As", "As", "As", "As", "As", "As", "Al", "Al", "Al", "Al", "Al", "Al", "As", "As", "As", "As", "As", "As", "Ga", "Ga", "Ga", "Ga", "Ga", "Ga", "As", "As", "As", "As", "As", "As", "Al", "Al", "Al", "Al", "Al", "Al", "As", "As", "As", "As", "As", "As", "Ga", "Ga", "Ga", "Ga", "Ga", "Ga", "As", "As", "As", "As", "As", "As", "Al", "Al", "Al", "Al", "Al", "Al", "As", "As", "As", "As", "As", "As", "Ga", "Ga", "Ga", "Ga", "Ga", "Ga", "As", "As", "As", "As", "As", "As", "Al", "Al", "Al", "Al", "Al", "Al", "As", "As", "As", "As", "As", "As", "Ga", "Ga", "Ga", "Ga", "Ga", "Ga", "As", "As", "As", "As", "As", "As", "V", "Si", "Si", "V", "V", "Si", "Si", "Si", "Si", "Si", "Si", "Si", "Si", "V", "V", "V", "V", "Si", "V", "Si", "Si", "Si", "Si", "V", "V", "Si", "Si", "Si", "V", "Si", "Si", "Si", "Si", "Si", "Si", "Si", "Si", "Si", "Si", "Si", "Si", "V", "V", "V", "V", "V", "V", "V", "V", "V", "V", "Si", "Si", "Si", "Si", "Si", "Si", "Si", "Si", "Si", "Si", "Si", "Si", "Si", "Si", "Si", "Si", "Si", "Si", "Si", "Si", "V", "V", "V", "V", "V", "Si", "Si", "Si", "Si", "Si", "Si", "Si", "Si", "Si", "Si", "V", "V", "V", "V", "V"], "cartesian_positions_angstrom": [[-4.011, -3.12, -17.307], [-8.025, -5.544, -17.301], [-6.66, -7.88, -17.316], [-9.405, -7.954, -17.315], [-8.037, -10.282, -17.299], [-4.016, -7.912, -17.312], [-8.039, -0.664, -17.285], [-1.348, -3.12, -17.251], [-5.382, -5.594, -17.279], [-2.647, -5.522, -17.279], [-2.67, -0.657, -17.244], [-6.659, -3.05, -17.251], [-5.392, -0.73, -17.242], [-5.379, -10.305, -17.254], [-10.685, -10.229, -17.253], [-8.03, -7.917, -15.328], [-2.671, -3.508, -15.241], [-5.358, -3.542, -15.233], [-1.358, -0.282, -15.215], [-6.681, -0.244, -15.201], [-4.011, -5.62, -15.215], [-8.023, -3.331, -15.238], [-4.023, -0.471, -15.231], [-5.371, -7.889, -15.174], [-2.665, -7.877, -15.17], [-4.026, -10.19, -15.149], [-9.338, -5.643, -15.115], [-6.734, -10.185, -15.11], [-6.724, -5.649, -15.1], [-9.322, -10.178, -15.096], [-6.031, -1.922, -13.697], [-2.008, -1.921, -13.663], [-4.014, -8.386, -12.939], [-8.026, -7.993, -12.864], [-4.0, -4.742, -12.822], [-8.023, -4.097, -12.806], [-8.03, -11.868, -12.771], [-4.028, -11.248, -12.778], [-10.051, -8.039, -11.407], [-6.003, -8.034, -11.406], [-2.031, -4.123, -11.332], [-5.981, -4.115, -11.341], [-5.991, -11.891, -11.297], [-10.077, -11.898, -11.31], [-2.002, -1.996, -10.019], [-6.025, -1.995, -10.02], [-10.037, -6.086, -9.907], [-6.016, -6.078, -9.911], [-10.023, -9.952, -9.868], [-6.035, -9.944, -9.862], [-4.013, -1.989, -8.577], [-8.028, -2.013, -8.57], [-8.026, -6.063, -8.495], [-4.014, -6.044, -8.487], [-8.03, -9.992, -8.45], [-4.013, -9.997, -8.468], [-8.028, -4.012, -7.124], [-4.014, -3.996, -7.126], [-8.028, -0.009, -7.119], [-4.013, -0.007, -7.109], [-8.029, -8.015, -7.035], [-4.014, -8.018, -7.047], [-10.038, -8.025, -5.633], [-2.007, -4.011, -5.682], [-6.019, -8.026, -5.633], [-6.021, -4.011, -5.681], [-10.038, -12.049, -5.675], [-6.018, -12.048, -5.675], [-10.037, -10.037, -4.256], [-2.007, -6.022, -4.256], [-6.022, -10.037, -4.256], [-6.022, -6.022, -4.256], [-6.022, -2.007, -4.256], [-2.007, -2.007, -4.256], [-8.029, -10.037, -2.844], [-8.029, -6.022, -2.844], [-4.015, -10.037, -2.844], [-4.015, -6.022, -2.844], [-4.015, -2.007, -2.844], [-8.029, -2.007, -2.844], [-8.029, -8.029, -1.422], [-8.029, -4.015, -1.422], [-4.015, -8.029, -1.422], [-4.015, -4.015, -1.422], [-8.029, -12.044, -1.422], [0.0, 0.0, -1.422], [-10.037, -8.029, 0.0], [-2.007, -4.015, 0.0], [-6.022, -8.029, 0.0], [-6.022, -4.015, 0.0], [-10.037, -12.044, 0.0], [-6.022, -12.044, 0.0], [-10.037, -10.037, 1.411], [-2.007, -6.022, 1.411], [-6.022, -10.037, 1.411], [-6.022, -6.022, 1.411], [-6.022, -2.007, 1.411], [-2.007, -2.007, 1.411], [-8.029, -10.037, 2.822], [-8.029, -6.022, 2.822], [-4.015, -10.037, 2.822], [-4.015, -6.022, 2.822], [-4.015, -2.007, 2.822], [-8.029, -2.007, 2.822], [-8.029, -8.029, 4.245], [-8.029, -4.015, 4.245], [-4.015, -8.029, 4.245], [-4.015, -4.015, 4.245], [-8.029, -12.044, 4.245], [0.0, 0.0, 4.245], [-10.032, -8.027, 5.683], [-2.008, -4.02, 5.676], [-6.027, -8.055, 5.673], [-6.022, -4.021, 5.655], [-10.032, -12.024, 5.67], [-6.027, -12.051, 5.682], [-6.055, -2.005, 7.04], [-5.993, -6.034, 7.05], [-1.994, -2.017, 7.091], [-10.034, -10.026, 7.107], [-6.027, -10.054, 7.11], [-2.025, -6.02, 7.1], [-4.058, -2.093, 8.451], [-7.99, -5.95, 8.462], [-4.015, -10.043, 8.496], [-8.01, -1.988, 8.509], [-4.039, -6.056, 8.522], [-8.033, -10.044, 8.567], [-4.069, -0.154, 9.867], [-7.978, -7.895, 9.877], [-4.043, -12.021, 9.935], [-3.985, -8.073, 9.948], [-4.023, -4.057, 9.945], [-8.023, -3.977, 9.945], [-6.121, -11.978, 11.287], [-9.935, -8.107, 11.305], [-2.009, -4.019, 11.294], [-6.042, -0.085, 11.45], [-6.011, -7.996, 11.449], [-6.023, -3.986, 11.535], [-8.031, -10.063, 11.601], [-11.467, -11.269, 13.515], [-4.587, -8.887, 13.518], [-6.0, -1.695, 13.47], [-6.038, -6.418, 13.483], [-8.64, -6.433, 13.508], [-3.403, -1.677, 13.512], [-8.726, -11.346, 13.534], [-7.324, -8.804, 13.537], [-0.58, -1.699, 13.545], [-3.426, -6.42, 13.545], [-4.58, -4.048, 13.571], [-7.457, -4.082, 13.57], [-6.05, -11.295, 13.581], [-10.005, -8.866, 13.583], [-2.004, -4.058, 13.622], [-10.054, -11.278, 15.597], [-4.679, -1.71, 15.596], [-6.002, -8.881, 15.599], [-7.36, -1.617, 15.604], [-7.362, -6.408, 15.597], [-4.677, -6.497, 15.606], [-7.38, -11.258, 15.616], [-6.017, -4.059, 15.596], [-2.006, -1.638, 15.581], [-8.675, -8.906, 15.616], [-4.666, -11.33, 15.63], [-3.36, -8.833, 15.631], [-10.032, -6.482, 15.581], [-3.359, -4.025, 15.666], [-8.677, -4.087, 15.666], [-2.689, -2.836, 17.694], [-6.711, -0.446, 17.683], [-6.705, -10.081, 17.677], [-2.688, -7.663, 17.684], [-6.71, -5.262, 17.678], [-5.328, -2.851, 17.681], [-1.318, -0.456, 17.689], [-9.347, -10.089, 17.677], [-5.328, -7.673, 17.68], [-9.349, -5.275, 17.69], [-8.024, -2.847, 17.695], [-4.015, -0.449, 17.677], [-4.011, -10.083, 17.684], [-8.023, -7.67, 17.674], [-4.013, -5.266, 17.693], [-2.003, -4.058, 19.758], [-6.02, -1.649, 19.761], [-6.019, -11.283, 19.761], [-10.035, -8.88, 19.752], [-6.019, -6.469, 19.752], [-7.387, -4.105, 19.755], [-3.376, -1.688, 19.763], [-11.4, -11.327, 19.762], [-7.389, -8.923, 19.751], [-3.373, -6.515, 19.757], [-0.635, -1.602, 19.766], [-8.663, -11.242, 19.757], [-4.652, -8.838, 19.756], [-8.662, -6.429, 19.754], [-4.65, -4.01, 19.756], [-7.382, -1.609, 21.861], [-7.382, -11.243, 21.863], [-3.371, -8.84, 21.849], [-7.384, -6.425, 21.846], [-3.365, -4.005, 21.848], [-8.665, -4.099, 21.851], [-4.656, -1.689, 21.863], [-4.654, -11.324, 21.861], [-8.673, -8.932, 21.847], [-4.657, -6.518, 21.845], [-6.016, -4.059, 21.843], [-2.007, -1.645, 21.853], [-10.03, -11.291, 21.853], [-6.023, -8.88, 21.843], [-10.033, -6.47, 21.837], [-2.686, -2.852, 23.937], [-6.71, -0.437, 23.934], [-6.713, -10.059, 23.944], [-2.692, -7.67, 23.908], [-6.7, -5.261, 23.914], [-5.328, -2.879, 23.932], [-1.319, -0.445, 23.936], [-9.35, -10.084, 23.94], [-5.334, -7.685, 23.92], [-9.346, -5.27, 23.908], [-8.027, -2.859, 23.935], [-4.013, -0.445, 23.953], [-4.014, -10.074, 23.942], [-8.026, -7.68, 23.904], [-4.008, -5.263, 23.897]]}}], "notes_on_the_results": {"notes": ["the search could add or remove atoms at the chemical potentials given, as if from a reservoir, and the interface energy includes what that gained; had the two crystals been their only source, with pure elements left over or the alloy's proportions shifted, the same cells would give 1.82 J/m², or less if those elements reacted in turn", "along (001) this ordered alloy is a stack of pure planes, and the search tried only three of each face's four endings, so which parent compound's layer meets the contact, and a surplus of up to a plane, may come from that limit or from only a slight preference"]}, "run_times": ["structure search with the learned potential PET-MAD (231 atoms): 704 s on 16 vCPUs (Intel Xeon).", "r²SCAN relaxation of a contact's cell in our DFT code (231 atoms): 198 s on 32 vCPUs (AMD EPYC).", "r²SCAN single point of a contact's cell in our DFT code (231 atoms): 132 s on 32 vCPUs (AMD EPYC).", "r²SCAN single point of the bulk semiconductor in our DFT code (4 atoms): 3 s on 16 vCPUs (AMD EPYC).", "r²SCAN single points of the bulk references in our DFT code, 5 runs (1 to 9 atoms): 3 to 17 s each on 8 vCPUs (AMD EPYC, Intel Xeon).", "r²SCAN single points of the bulk references in our DFT code, 2 runs (1 to 2 atoms): 4 to 5 s each on 16 vCPUs (AMD EPYC)."]}